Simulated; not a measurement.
{"formula": "Y5AlTe4", "space_group": "I4/m", "property": "plasma frequency and Fermi velocity", "method": {"name": "r²SCAN+rVV10", "program": "The DFT code and BoltzTraP2 26.3.1", "known_error": "In our tests on 28 metals, its plasma frequencies missed the measured ones by 13% in the median and were mostly too high, most of all in the magnets Fe and FeSn, at 1.7 and 2.6 times the measured."}, "notes": ["BoltzTraP2 interpolated the bands from 112 irreducible k-points. The sums over the Fermi surface are at 300 K, without spin–orbit coupling. The plasma frequency is Drude's, unscreened. All electrons are taken to have one mean free path λ, which isn't calculated. Correlations that make electrons heavier are left out."], "values": {"plasma_frequency_eV": 3.47, "rms_fermi_velocity_1e5_m_per_s": 6.24, "resistivity_times_mean_free_path_1e-16_ohm_m2": 25.7, "lowest_plasma_frequency_eV": 3.27, "highest_plasma_frequency_eV": 3.85, "resistivity_times_mean_free_path_along_best_axis_1e-16_ohm_m2": 21.1, "resistivity_times_mean_free_path_along_worst_axis_1e-16_ohm_m2": 28.9}, "structure": {"cell": {"a": 9.716, "c": 6.112}, "sites": [["Y", "2a", 0, 0, 0], ["Y", "8h", 0.2172, 0.4039, 0], ["Al", "2b", 0, 0, 0.5], ["Te", "8h", 0.0941, 0.696, 0]], "relaxed_in": "r²SCAN+rVV10", "starting_structure": "a calculated one from the Alexandria database"}, "ground_state": {"method": "r²SCAN+rVV10", "program": "dft", "energy_above_hull_meV_per_atom": 13, "magnetic_order": "none"}, "notes_on_the_results": {"notes": ["The plasma frequency is 3.27 eV in the ab plane and 3.85 along c, with a root mean square of 3.47. On their own k-mesh, these sums have 0.34 states per eV and atom at the Fermi level.", "The resistivity times λ is 28.9 × 10⁻¹⁶ Ω m² in the ab plane and 21.1 along c, with a harmonic mean of 25.7."]}, "run_times": {"this_property": ["r²SCAN+rVV10 single point with band energies, 3 runs (10 atoms, 160 k-points): from 11 s (bands at 112 k-points) to 31 s (bands at 320 k-points) on 16 vCPUs (AMD EPYC), summing to 54 s.", "BoltzTraP2, band interpolation and Boltzmann transport, 2 runs (10 atoms, 7 bands): 4 s (42 irreducible k-points) and 4 s (112 irreducible k-points) on 4 vCPUs (AMD EPYC).", "Together these used 15 vCPU-minutes."]}}